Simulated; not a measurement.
{"formula": "PdCrSbO6", "space_group": "P4_2nm", "property": "piezoelectric response", "method": {"name": "r²SCAN+U (U = 1 eV on Cr), from the Berry phases and stresses of strained cells, the Born charges and the vibrations at Γ, at 0 K, with those charges from Berry phases, and with the electronic permittivity in PBEsol+U (U = 2.8 eV on Cr), in its magnetic order", "program": "dft", "known_error": "In our tests of r²SCAN on three crystals like wurtzite, d₃₃ was 2 to 20% from the measured one, and a soft crystal's coefficients, or those whose electrons' and atoms' parts largely cancel, can be much further off; none of those tests was on a magnet."}, "notes": ["The coefficients are the independent ones of one domain, in Voigt's notation, with x along a and y in the plane of a and b. e is for a held strain, and d for a free crystal. Both change sign in the inverted crystal.", "The values leave out spin–orbit coupling.", "The remaining notes are on the crystal's structure and ground state.", "In our tests on oxides, the gap in r²SCAN with a U missed measured ones by 0.5 eV on average, and was about as often too wide as too narrow.", "r²SCAN+U can choose the wrong magnetic order, or give one to a crystal that really has none."], "caution": "Some of these results are doubtful; see the notes after them.", "structure": {"cell": {"a": 4.572, "c": 9.241}, "sites": [["Pd", "2a", 0, 0, 0], ["Cr", "2a", 0, 0, 0.333], ["Sb", "2a", 0, 0, 0.6658], ["O", "4c", 0.1925, 0.1925, 0.1689], ["O", "4c", 0.1924, 0.1924, 0.4993], ["O", "4c", 0.1946, 0.1946, 0.8315]], "relaxed_in": "r²SCAN+U (U = 1 eV on Cr)", "starting_structure": "a calculated one from the Alexandria database"}, "values": {"largest_longitudinal_e_C_per_m2": 0.08, "largest_longitudinal_d_pC_per_N": 0.2, "largest_shear_d_pC_per_N": 0.3, "size_of_hydrostatic_d_pC_per_N": 0.1, "largest_longitudinal_g_mV_m_per_N": 1.5, "largest_thickness_coupling_k2_percent": 0.0, "largest_shear_thickness_coupling_k2_percent": 0.0, "largest_clamped_film_e31f_C_per_m2": 0.06, "largest_harvesting_figure_GPa": 0.03, "e_C_per_m2": {"e15": -0.03, "e31": 0.01, "e33": 0.08}, "d_pC_per_N": {"d15": -0.3, "d31": 0.0, "d33": 0.2}, "elastic_constants_GPa": {"C11": 258, "C12": 224, "C13": 153, "C33": 480, "C44": 117, "C66": 221}}, "ground_state": {"method": "r²SCAN+U", "program": "dft", "energy_above_hull_meV_per_atom": 7, "magnetic_order": "antiferromagnetic"}, "notes_on_the_results": {"notes": ["Perturbation theory here doesn't take r²SCAN with spin, so the electronic permittivity, on which k² and g rest in part, is PBEsol+U's. HSE06 gave no electronic permittivity. The response to a field didn't converge with the k-points of our usual mesh, and no finer one was run. So PBEsol stood in for HSE06, with a U of 2.8 eV on Cr. In our tests PBEsol+U's value was 8 to 34% above HSE06's in seven magnets, and 81% in one with a narrow gap, so it doesn't compare well with another crystal's in HSE06.", "The longitudinal e is largest in size along c, at +0.08 C/m². Of that, −0.12 comes from the electrons with the atoms held, and +0.20 from the atoms' shifts, to which the vibration at 681 cm⁻¹ (100% O, by kinetic energy) gives +0.14.", "A plate's most nearly longitudinal thickness vibration has a coupling k² of under 0.1%, however the plate is cut. A shear thickness vibration's k² is under 0.1% in any cut.", "In a film that its substrate holds in the plane, the transverse coefficient e₃₁,f, which is the charge on its faces for a stretch in the plane, is up to 0.06 C/m² in size, with the film's normal along (x, y, z) = (0.87, 0.00, 0.49). With that normal, e₃₁,f is +0.06 C/m² for a stretch along (x, y, z) = (−0.49, 0.00, 0.87), against +0.01 for one across that. Of the +0.06, −0.13 comes from the electrons with the atoms held, and +0.19 from the atoms' shifts, to which the vibration at 577 cm⁻¹ (94% O, by kinetic energy) gives +0.29. The harvesting figure e₃₁,f²/ε is under 0.1 GPa.", "In size, the largest longitudinal d is 0.2 pC/N, along c. The largest voltage coefficient g of a plate with electrodes on its faces, which is d over the free crystal's permittivity, both along its normal, is 1.5 mV m/N, along c. The largest shear coefficient of any cut is 0.3 pC/N in size, with the field along any direction normal to c, and the shear in a plane that contains the field. The hydrostatic coefficient, which is the polarisation that an equal pressure on all sides gives, is 0.1 pC/N in size. For a field along the polar axis, in whichever sense gives the larger result, the least of the three principal strain coefficients is 0.0 pC/N. That is no further from zero than its error of 0.8 pC/N, so its sign isn't settled.", "No total e here reaches 0.1 C/m², and two programs' values can differ by 0.02 C/m², so e and the figures that follow from it are rough.", "A comparison in PBEsol, with a U of 2.8 eV on Cr, on the crystal relaxed again, gave no result. A vibration at Γ is imaginary, at 36i cm⁻¹, so in PBEsol+U the crystal would distort, unless zero-point motion or heat holds it. The response to a strain is given only at a minimum. That vibration's kinetic energy is 100% O. Moving the atoms along the vibration at 36i cm⁻¹ would lower the space group to Pnn2. That relaxation, and any run in PBEsol with phonons or Berry phases, count in this record's times, but not in its values."]}, "run_times": {"this_property": ["r²SCAN+U finite-difference Γ-point phonons with their ground state (36 atoms, 75 k-points, spin-polarised): 20 min on 16 vCPUs (Intel Xeon).", "r²SCAN+U single point with Berry-phase polarisation, 27 runs (36 atoms, spin-polarised): from 28 s (7×7×7 k-mesh) to 5.0 min (6×6×6 k-mesh) on 16 vCPUs, summing to 67 min.", "HSE06 single point (36 atoms, 32 k-points, spin-polarised): 2.4 min on 16 vCPUs (Intel Xeon).", "HSE06 DFPT permittivity and Born charges with their ground state (36 atoms, 32 k-points, spin-polarised): 67 min on 32 vCPUs (Intel Xeon).", "PBEsol+U single point (36 atoms, 32 k-points, spin-polarised): 25 s on 4 vCPUs (AMD EPYC).", "PBEsol+U single point, 3 runs (36 atoms, spin-polarised): from 13 s (100 k-points) to 21 s (128 k-points) on 16 vCPUs (AMD EPYC), summing to 52 s.", "PBEsol+U single point with band energies, 6 runs (36 atoms, 100 k-points, spin-polarised): from 24 s (bands at 24 k-points) to 57 s (bands at 39 k-points) on 16 vCPUs, summing to 4.0 min.", "PBEsol+U DFPT permittivity and Born charges with their ground state (36 atoms, 100 k-points, further k-points of its own for the field's response, spin-polarised): 4.3 min on 16 vCPUs (Intel Xeon).", "PBEsol+U relaxation (36 atoms, 75 k-points, spin-polarised, 5 steps): 26 s on 16 vCPUs (AMD EPYC).", "PBEsol+U DFPT Γ-point phonons, permittivity and Born charges with their ground state (36 atoms, 100 k-points, further k-points of its own for the field's response, spin-polarised): 18 min on 16 vCPUs (Intel Xeon).", "Together these used 67 vCPU-hours."]}}